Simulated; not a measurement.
{"material": "amorphous SiO₂/largely crystalline HfO₂ with an oxide layer of 75% In and 25% La", "family": "dipole layers between amorphous silica and largely crystalline hafnia", "design": {"dopant": "La", "codopant": "In", "share": 75}, "added_cations_1e14_per_cm2": {"In": 5.44, "La": 1.81}, "method": "Learned potentials made this structure. NEP89 quenched the two films, and PET-MAD relaxed them, and then, with every mass set to 25 u, melted the middle of the stack at 5000 K, held it at 3200 K for 4.5 ps, cooled it to 1400 K in 9 ps and then to 100 K, and relaxed it. r²SCAN at 500 eV (PAW, Γ point, dipole correction) then relaxed it for up to 12 steps, towards 0.12 eV/Å. Atoms tagged 0 stayed where the potentials put them, and those tagged 2 moved as one body. The undoped stacks' and crystalline oxides' values were calculated beforehand in the DFT code, with the same PAW files. A threshold shift is the vacuum step of a blank, which is the same stack with a layer of HfO₂, less this stack's.", "check_against_measurements": "This method missed its check: for six elements, differences between mean shifts were 0.32 V off, where 0.25 was allowed and predicting no change gives 0.44. That supports a large change's direction, and not its size. The other quantities are unchecked. No measured shift was compared for In.", "limits": "There is no silicon channel, gate metal or fixed charge, and the layer was put at the interface by hand. The potentials have no explicit long-range electrostatics. PET-MAD's energies favour large dipoles more than r²SCAN's do, so it probably exaggerates differences between layers. The slab's free faces can set its gap. The melt's height is fixed by an assumed volume for each oxide, which the added thickness mostly repeats.", "note": "This is one small glass. Its step scatters from glass to glass by 0.6 to 1.2 V, depending on the layer, so only the mean of many is a prediction. A state's shares are as the DFT code divides it among the atoms, and another division would give other shares.", "zero_of_the_shifts": "The blank only adds HfO₂ to HfO₂, which should shift nothing, yet its vacuum step lies 0.26 ± 0.05 V from that of the stack with no layer, for an unknown cause. So the zero of these shifts is unsure by about that much, and those from the blank were mostly more negative than the measured ones. This layer's mean shift is negative from the blank and positive from the stack with no layer, so the calculation doesn't show which way it moves a threshold.", "threshold_shift_of_all_cells_V": {"mean": -0.252, "standard_error": 0.069, "cells": 127, "mean_from_the_stack_with_no_layer": 0.016}, "r2SCAN": {"vacuum_step_hafnia_less_silica_eV": -1.464, "slab_gap_eV": 2.803, "highest_filled_state_shares": {"O": 0.95, "Si": 0.02, "Hf": 0.0, "In": 0.01, "La": 0.02}, "lowest_empty_state_shares": {"O": 0.48, "Si": 0.01, "Hf": 0.06, "In": 0.45, "La": 0.0}, "threshold_shift_V": 0.319, "largest_force_left_eV_per_angstrom": 0.119, "dopants": {"In": {"effective_coordination_number": 4.59, "oxygen_bond_angstrom": 2.118, "share_of_its_oxygens_on_Si": 0.33, "share_of_its_oxygens_on_Hf": 0.62}, "La": {"effective_coordination_number": 3.33, "oxygen_bond_angstrom": 2.316, "share_of_its_oxygens_on_Si": 0.57, "share_of_its_oxygens_on_Hf": 0.43}}, "Si_O_Si_bridges": 42, "oxygens_on_one_Si": 12, "O_O_bonds": 0}, "structure_from_the_learned_potentials": {"cell_angstrom": [10.5, 10.5, 29.0], "elements": "O O O O O O O O O Si O O Si Si O Si Si Si O O O O O O O Si O O O O O Si O O O O O O O O O O Si Si Si O Si O O O Si O O O Si Si O O Si Si Si O Si O Si Si O O Si O Si Si O Hf O O Hf Hf Hf O O Hf Hf O O O O Hf O O O O Hf Hf Hf Hf Hf O O O O Hf Hf O O O Hf O Hf O O O Hf Hf O O Hf O O Hf O Hf O O O Hf Hf O O O O O O Hf O O O O O O O O O O O In In O La O O O O O O O O In La In In O In O", "tags": "01101110110101000101001000100111001000011100110111111101000100000100111121112212122111121122111111222112222212221121222222121221111122122212111111111111111111111111", "positions_angstrom": [[2.528, 2.356, 7.695], [2.694, 7.772, 10.882], [9.643, 0.947, 10.186], [9.384, 2.866, 5.422], [0.931, 0.438, 11.981], [0.433, 5.509, 12.087], [2.812, 7.36, 15.119], [5.701, 1.542, 8.08], [4.404, 2.061, 10.48], [1.551, 7.992, 9.767], [9.777, 0.232, 5.692], [0.233, 7.176, 10.136], [1.121, 2.605, 8.469], [8.954, 0.384, 16.388], [4.651, 5.591, 5.152], [5.046, 5.304, 8.306], [5.757, 1.38, 6.467], [9.898, 9.917, 9.665], [10.267, 6.33, 7.508], [5.603, 2.506, 12.785], [6.161, 8.542, 7.81], [0.676, 4.146, 8.312], [4.83, 8.013, 12.595], [8.3, 8.687, 6.14], [2.06, 7.514, 8.293], [2.782, 2.344, 6.076], [3.361, 9.99, 12.057], [6.246, 7.569, 5.367], [6.214, 5.723, 7.275], [8.962, 9.198, 10.766], [0.982, 9.523, 9.712], [9.943, 6.068, 11.01], [2.756, 3.814, 5.388], [6.211, 10.37, 5.993], [6.984, 2.037, 10.334], [10.495, 1.789, 7.627], [9.468, 9.701, 8.146], [2.093, 6.323, 5.983], [4.251, 1.66, 5.854], [4.829, 9.059, 10.1], [1.327, 2.271, 10.038], [6.988, 7.664, 10.169], [6.706, 8.83, 6.313], [8.045, 3.649, 6.008], [3.94, 8.657, 11.405], [3.491, 4.128, 11.918], [3.29, 5.213, 5.971], [7.261, 8.872, 12.639], [10.235, 2.718, 12.149], [4.828, 6.63, 9.196], [2.299, 0.377, 12.822], [5.549, 4.006, 9.131], [2.972, 1.858, 12.847], [8.728, 6.781, 11.835], [1.117, 7.121, 7.022], [4.196, 2.689, 11.994], [1.428, 1.684, 5.427], [7.371, 4.934, 5.18], [9.78, 4.975, 8.274], [0.272, 1.64, 11.114], [6.162, 5.963, 5.669], [6.855, 2.518, 6.032], [9.676, 9.382, 6.575], [8.59, 4.231, 7.448], [10.389, 1.69, 5.996], [5.711, 7.988, 9.251], [3.717, 4.89, 7.501], [0.492, 8.458, 6.33], [5.926, 8.683, 13.634], [9.293, 5.146, 9.815], [5.661, 2.406, 9.474], [7.954, 8.099, 11.369], [3.522, 9.1, 23.848], [3.927, 3.631, 17.552], [1.75, 3.156, 17.849], [7.016, 5.539, 20.235], [1.773, 2.7, 23.418], [1.774, 7.948, 23.415], [1.685, 8.889, 15.703], [7.025, 6.659, 23.784], [3.702, 2.793, 19.494], [3.522, 5.284, 22.317], [5.273, 7.948, 23.416], [3.489, 9.666, 16.355], [10.272, 4.797, 16.413], [1.87, 10.432, 14.321], [5.786, 2.793, 17.934], [0.027, 0.035, 22.317], [1.768, 0.423, 18.265], [1.47, 5.845, 18.042], [0.021, 3.85, 23.841], [5.272, 9.415, 22.028], [1.928, 1.813, 19.7], [5.417, 1.588, 19.677], [5.151, 6.753, 19.65], [0.076, 9.596, 18.544], [7.074, 4.219, 18.684], [10.451, 0.275, 20.201], [0.024, 6.661, 23.784], [3.525, 1.41, 23.79], [1.774, 4.164, 22.026], [8.85, 1.746, 19.755], [3.47, 9.565, 18.43], [8.776, 9.419, 22.024], [1.776, 1.437, 21.836], [8.777, 6.69, 21.83], [8.773, 2.698, 23.41], [0.024, 9.102, 23.842], [0.079, 4.328, 18.424], [7.02, 3.848, 23.837], [5.27, 1.436, 21.83], [7.024, 1.409, 23.781], [8.713, 7.022, 19.779], [1.794, 6.856, 19.699], [5.273, 6.687, 21.832], [7.411, 10.299, 16.353], [5.272, 2.698, 23.411], [8.773, 4.167, 22.023], [8.779, 1.439, 21.828], [0.023, 5.284, 22.316], [1.776, 6.686, 21.832], [7.024, 0.032, 22.315], [9.116, 0.603, 18.051], [3.523, 3.851, 23.843], [8.892, 8.325, 18.004], [7.022, 5.284, 22.315], [3.523, 0.033, 22.321], [10.453, 5.52, 20.14], [1.691, 8.461, 17.815], [0.296, 7.362, 15.336], [3.465, 5.607, 20.191], [3.584, 0.323, 20.149], [1.776, 9.412, 22.024], [8.775, 7.951, 23.412], [7.131, 0.303, 20.019], [3.523, 6.659, 23.787], [0.024, 1.409, 23.787], [5.271, 4.165, 22.021], [5.38, 5.326, 18.177], [7.024, 9.1, 23.841], [7.048, 2.825, 20.147], [5.647, 10.244, 14.055], [9.312, 1.576, 15.407], [0.06, 8.062, 19.898], [5.216, 0.21, 18.097], [5.071, 0.522, 15.897], [1.55, 3.944, 12.505], [3.659, 5.122, 16.242], [7.444, 1.433, 12.323], [8.795, 3.214, 18.283], [6.116, 7.679, 14.884], [8.512, 5.758, 18.175], [5.089, 8.028, 17.873], [3.798, 2.138, 16.212], [3.454, 8.082, 19.796], [10.336, 9.895, 16.34], [6.918, 7.982, 19.796], [4.618, 6.97, 16.112], [1.19, 2.056, 15.706], [1.648, 5.616, 15.672], [6.947, 9.408, 18.273], [1.584, 3.874, 14.544], [9.397, 6.732, 16.588], [0.172, 2.803, 19.895]]}, "structure_after_r2SCAN": {"cell_angstrom": [10.5, 10.5, 29.0], "elements": "O O O O O O O O O Si O O Si Si O Si Si Si O O O O O O O Si O O O O O Si O O O O O O O O O O Si Si Si O Si O O O Si O O O Si Si O O Si Si Si O Si O Si Si O O Si O Si Si O Hf O O Hf Hf Hf O O Hf Hf O O O O Hf O O O O Hf Hf Hf Hf Hf O O O O Hf Hf O O O Hf O Hf O O O Hf Hf O O Hf O O Hf O Hf O O O Hf Hf O O O O O O Hf O O O O O O O O O O O In In O La O O O O O O O O In La In In O In O", "tags": "01101110110101000101001000100111001000011100110111111101000100000100111121112212122111121122111111222112222212221121222222121221111122122212111111111111111111111111", "positions_angstrom": [[2.528, 2.356, 7.695], [2.669, 7.814, 10.891], [9.627, 0.989, 10.103], [9.384, 2.866, 5.422], [0.868, 0.46, 11.897], [0.363, 5.558, 12.114], [2.742, 7.519, 14.858], [5.701, 1.542, 8.08], [4.424, 2.077, 10.44], [1.543, 8.016, 9.754], [9.777, 0.232, 5.692], [0.232, 7.194, 10.128], [1.121, 2.605, 8.469], [8.83, 0.495, 16.037], [4.651, 5.591, 5.152], [5.046, 5.304, 8.306], [5.757, 1.38, 6.467], [9.92, 9.951, 9.645], [10.267, 6.33, 7.508], [5.506, 2.632, 12.818], [6.161, 8.542, 7.81], [0.676, 4.146, 8.312], [4.849, 8.107, 12.512], [8.3, 8.687, 6.14], [2.06, 7.514, 8.293], [2.782, 2.344, 6.076], [3.346, 10.078, 11.979], [6.246, 7.569, 5.367], [6.214, 5.723, 7.275], [9.04, 9.215, 10.767], [1.005, 9.554, 9.668], [9.908, 6.113, 11.0], [2.756, 3.814, 5.388], [6.211, 10.37, 5.993], [6.994, 2.069, 10.379], [10.495, 1.789, 7.627], [9.468, 9.701, 8.146], [2.093, 6.323, 5.983], [4.251, 1.66, 5.854], [4.772, 9.098, 10.019], [1.323, 2.309, 10.042], [6.98, 7.765, 10.166], [6.706, 8.83, 6.313], [8.045, 3.649, 6.008], [3.916, 8.73, 11.348], [3.509, 4.242, 11.73], [3.29, 5.213, 5.971], [7.306, 8.965, 12.606], [10.21, 2.774, 12.097], [4.843, 6.629, 9.207], [2.267, 0.49, 12.678], [5.577, 4.014, 9.121], [2.889, 1.987, 12.654], [8.695, 6.826, 11.82], [1.117, 7.121, 7.022], [4.182, 2.794, 11.896], [1.428, 1.684, 5.427], [7.371, 4.934, 5.18], [9.78, 4.975, 8.274], [0.211, 1.682, 11.066], [6.162, 5.963, 5.669], [6.855, 2.518, 6.032], [9.676, 9.382, 6.575], [8.59, 4.231, 7.448], [10.389, 1.69, 5.996], [5.693, 8.008, 9.242], [3.717, 4.89, 7.501], [0.492, 8.458, 6.33], [5.937, 8.805, 13.53], [9.286, 5.167, 9.812], [5.704, 2.416, 9.467], [7.973, 8.173, 11.344], [3.425, 9.292, 23.509], [3.787, 3.795, 17.228], [1.622, 3.326, 17.544], [6.919, 5.716, 19.891], [1.676, 2.891, 23.079], [1.676, 8.14, 23.076], [1.616, 9.032, 15.458], [6.928, 6.851, 23.445], [3.588, 2.975, 19.182], [3.425, 5.476, 21.978], [5.176, 8.139, 23.077], [3.443, 9.774, 16.085], [10.153, 4.955, 16.078], [1.847, 10.636, 14.194], [5.66, 2.996, 17.595], [-0.07, 0.226, 21.978], [1.668, 0.6, 17.924], [1.366, 6.021, 17.703], [-0.076, 4.042, 23.502], [5.175, 9.606, 21.689], [1.802, 1.992, 19.363], [5.309, 1.799, 19.346], [5.058, 6.938, 19.34], [-0.032, 9.78, 18.219], [6.964, 4.416, 18.326], [10.35, 0.478, 19.855], [-0.073, 6.852, 23.445], [3.427, 1.602, 23.451], [1.677, 4.355, 21.687], [8.742, 1.948, 19.41], [3.382, 9.744, 18.149], [8.678, 9.61, 21.685], [1.678, 1.629, 21.497], [8.679, 6.881, 21.491], [8.676, 2.889, 23.072], [-0.073, 9.293, 23.503], [-0.029, 4.524, 18.096], [6.923, 4.04, 23.498], [5.173, 1.627, 21.491], [6.927, 1.6, 23.442], [8.624, 7.215, 19.446], [1.688, 7.054, 19.358], [5.176, 6.878, 21.493], [7.318, 10.387, 16.067], [5.174, 2.89, 23.072], [8.675, 4.358, 21.684], [8.682, 1.63, 21.489], [-0.074, 5.475, 21.977], [1.679, 6.877, 21.493], [6.926, 0.224, 21.976], [9.062, 0.84, 17.671], [3.426, 4.043, 23.504], [8.806, 8.511, 17.686], [6.925, 5.475, 21.976], [3.426, 0.225, 21.982], [10.34, 5.719, 19.798], [1.604, 8.629, 17.552], [0.21, 7.541, 15.033], [3.369, 5.787, 19.838], [3.48, 0.514, 19.827], [1.679, 9.604, 21.685], [8.677, 8.142, 23.073], [7.041, 0.498, 19.671], [3.426, 6.85, 23.448], [-0.074, 1.601, 23.448], [5.174, 4.357, 21.682], [5.293, 5.565, 17.806], [6.927, 9.291, 23.502], [6.939, 3.024, 19.796], [5.626, 10.383, 13.854], [9.06, 1.618, 14.926], [-0.042, 8.264, 19.592], [5.107, 0.417, 17.783], [4.895, 0.719, 15.601], [1.563, 4.011, 12.266], [3.533, 5.272, 15.934], [7.416, 1.59, 12.461], [8.686, 3.412, 17.94], [6.126, 7.82, 14.794], [8.395, 5.96, 17.823], [4.991, 8.231, 17.624], [3.612, 2.296, 15.933], [3.352, 8.267, 19.513], [10.249, 10.071, 16.013], [6.838, 8.171, 19.505], [4.539, 7.086, 15.889], [0.993, 2.22, 15.423], [1.532, 5.788, 15.333], [6.824, 9.572, 17.962], [1.561, 3.986, 14.312], [9.237, 6.902, 16.197], [0.055, 3.006, 19.574]]}, "run_times": ["melt and quench of 2 cells with the learned potential PET-MAD, 64 runs (164 atoms): 2,007 to 5,425 s each on 4 vCPUs (AMD EPYC, Intel Xeon).", "r²SCAN relaxation, 127 runs (164 atoms): 134 to 1,088 s each on 16 vCPUs (AMD EPYC, Intel Xeon).", "HSE06 single point, 4 runs (164 atoms): 428 to 749 s each on 16 vCPUs (AMD EPYC)."]}